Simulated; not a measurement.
{"material": "Fm-3m NdSe(100) on Pm-3n Nb₃Au(100)", "family": "joints between two conductors", "design": {"substrate": "Nb3Au", "film": "NdSe", "fit": 1}, "method": "One abrupt interface between two stoichiometric slabs in vacuum, at 0 K, with the film strained to the substrate. Indices are on the axes of each space group's standard setting. Each crystal was relaxed beforehand in r²SCAN+rVV10 in VASP. The learned potential PET-MAD ranked its faces and endings, and with D3 chose the arrangement, and but for magnetic metals and some other magnets set the film's thinning and inner displacements and each slab's far face, which DFT holds as they are. r²SCAN+rVV10 in our DFT code (PAW, 480 eV, dipole correction) relaxed up to 6 Å on each side of the interface, and the same atoms of each slab alone, for up to three pairs of endings. The values are those of the pair with the highest work of separation less the cost of its two cuts, which is the potential's less what the bare slabs gain in DFT.", "check_against_measurements": {"summary": "The works were compared with published values for 30 pairs. The 6 pairs of solid elements, whose values rest on estimated surface energies, were 0.27 J/m² off (root mean square), but the 24 of a metal on a carbide, nitride or boride, mostly measured as liquid drops and then raised by 28% (the median by which the solid metals' calculated surface energies exceed their liquids' measured surface tensions), were 1.3 J/m² too high on average, and their differences hardly beat predicting none (1.15 against 1.26 J/m²). The work functions of 41 faces, nearly all of elements, were 0.31 eV off, and 0.11 eV too low on average. Works between other compounds, and the distance, are unchecked. About a fifth of the library was added after this comparison: most of its magnets, ordered alloys and semimetals, every crystal of over 24 atoms, and those with Pr, Nd or a noble gas.", "properties": {"work of separation": {"bar": "missed, with an error in a change of 1.18 J/m², against a bar of 0.45 and 1.44 for predicting no change", "least_change_taken_as_resolved": "1.45 J/m²"}, "contact potential": {"bar": "missed, with an error in a change of 0.41 eV, against a bar of 0.30 and 0.82 for predicting no change", "least_change_taken_as_resolved": "0.45 eV"}}}, "warnings": ["The 4f electrons of Nd are held in the core, as for a trivalent atom, by pslibrary's PAW files with an added f projector that was set by agreement with VASP.", "Nothing tests how far the two crystals would react in time, or whether this interface could be grown. Other faces, endings or oxygen contents can give very different values."], "substrate": {"formula": "Nb3Au", "space_group": "Pm-3n", "lattice_lengths_A": [5.203, 5.203, 5.203], "face": "(100)", "cells_in_the_ending": 1, "outer_planes_before_relaxing": "Nb₂Au, Nb at 1.3 Å, Nb₂Au at 2.6 Å", "on_the_relaxed_bare_face": "each element's outermost atom lies at a depth of 0.0 Å for Au and 0.1 Å for Nb", "bare_work_function_eV": 4.54}, "film": {"formula": "NdSe", "space_group": "Fm-3m", "lattice_lengths_A": [5.956, 5.956, 5.956], "face": "(100)", "cells_in_the_ending": 1, "outer_planes_before_relaxing": "NdSe, NdSe at 3.0 Å", "on_the_relaxed_bare_face": "each element's outermost atom lies at a depth of 0.0 Å for Se and 0.5 Å for Nd", "note": "The lattice lengths are the unstrained crystal's, and the bare levels the strained film's.", "bare_work_function_eV": 2.75}, "fit": "8 cells of NdSe(100) on 5 of Nb₃Au(100), with [010] along [012], in 135.4 Å² and 164 atoms; the film is strained by −2.3% and −2.3% in the plane and +0.6% along its normal", "values": {"work_of_separation_J_per_m2": 2.01, "shortest_distance_across_A": 2.82, "contact_potential_eV": -1.79}, "standard_errors": {}, "definitions": {"work_of_separation_J_per_m2": "The energy to part the interface into two relaxed slabs, with the film still strained.", "shortest_distance_across_A": "The shortest distance between an atom of the substrate and one of the film.", "contact_potential_eV": "The film's work function less the substrate's, on the bare faces that join."}, "search": ["the learned potential PET-MAD, with D3's dispersion, relaxed 32 placings of 2 pairs of endings, and has a work of separation of 1.98 J/m² for this one", "Nb₃Au ends, before relaxing and in one cell of its face, in Nb₂Au, Nb at 1.3 Å, Nb₂Au at 2.6 Å", "NdSe ends, before relaxing and in one cell of its face, in NdSe, NdSe at 3.0 Å", "the potential has no spin, and was given La in place of Nd"], "other_endings": ["in the same DFT with Nb₃Au ending in Nb, Nb₂Au at 1.3 Å, Nb at 2.6 Å, which ranks 0.25 J/m² behind: contact potential −1.11 eV and work of separation 1.76 J/m², with a bare work function of 3.86 eV for Nb₃Au and Se–Nb nearest across (its joined cell's furthest atom, of Nb, moved 0.79 Å)"], "bonding": "shortest distance across 2.82 Å (Se–Nb, the film's atom first); contacts within 1.17 times their covalent radii and 0.7 Å of both atoms' shortest: Se–Nb 5.9 per nm² at 2.82–3.03 Å, Nd–Au 5.9 per nm² at 2.88–3.57 Å, Se–Au 0.7 per nm² at 2.94 Å, Nd–Nb 9.6 per nm² at 3.00–3.63 Å", "structure": {"cell_A": [[5.203, 10.407, 0.0], [-10.407, 5.203, 0.0], [0.0, 0.0, 38.4]], "symbols": "Nb Nb Nb Au Nb Nb Nb Au Nb Nb Nb Au Nb Nb Nb Au Nb Nb Nb Au Nb Nb Nb Au Nb Nb Nb Au Nb Nb Nb Au Nb Nb Nb Au Nb Nb Nb Au Nb Nb Nb Au Nb Nb Nb Au Nb Nb Nb Au Nb Nb Nb Au Nb Nb Nb Au Nb Nb Nb Au Nb Nb Nb Au Nb Nb Nb Au Nb Nb Nb Au Nb Nb Nb Au Nb Nb Nb Au Nb Nb Nb Au Nb Nb Nb Au Nb Nb Nb Au Nb Nb Nb Au Nd Se Nd Se Nd Se Nd Se Nd Se Nd Se Nd Se Nd Se Nd Se Nd Se Nd Se Nd Se Nd Se Nd Se Nd Se Nd Se Nd Se Nd Se Nd Se Nd Se Nd Se Nd Se Nd Se Nd Se Nd Se Nd Se Nd Se Nd Se Nd Se Nd Se Nd Se Nd Se", "substrate_atoms": 100, "positions_from_the_learned_potential_A": [[-5.21, 7.78, 7.34], [-2.6, 6.53, 8.56], [-2.6, 9.06, 8.55], [-5.2, 5.18, 8.37], [-5.2, 7.79, 9.76], [-3.9, 5.2, 11.04], [-1.3, 5.2, 11.04], [-2.6, 7.8, 11.1], [-5.2, 7.8, 12.37], [-2.6, 6.5, 13.68], [-2.6, 9.11, 13.68], [-5.2, 5.2, 13.68], [-5.21, 7.8, 15.03], [-3.92, 5.23, 16.32], [-1.29, 5.21, 16.21], [-2.6, 7.79, 16.24], [-5.14, 7.71, 17.72], [-2.41, 6.59, 18.95], [-2.62, 9.08, 18.71], [-5.22, 5.2, 18.96], [-5.21, 12.99, 7.34], [-2.6, 11.73, 8.56], [-2.6, 14.27, 8.55], [-5.2, 10.39, 8.37], [-5.2, 12.99, 9.76], [-3.9, 10.4, 11.04], [-1.3, 10.4, 11.04], [-2.6, 13.0, 11.1], [-5.2, 13.01, 12.37], [-2.6, 11.71, 13.68], [-7.8, 3.9, 13.68], [-5.2, 10.41, 13.68], [-5.23, 13.01, 15.02], [-3.9, 10.42, 16.2], [-1.31, 10.41, 16.17], [-2.62, 13.05, 16.23], [-5.26, 13.03, 17.66], [-2.67, 11.73, 18.66], [-2.86, 14.25, 18.92], [-5.2, 10.33, 18.69], [-0.01, 2.58, 7.34], [-7.8, 6.53, 8.56], [-7.8, 9.06, 8.55], [-5.2, 15.59, 8.37], [0.0, 2.59, 9.76], [-9.1, 5.2, 11.04], [-6.5, 5.2, 11.04], [-7.8, 7.8, 11.1], [0.0, 2.6, 12.37], [-7.8, 6.5, 13.68], [-7.8, 9.11, 13.68], [0.0, 0.0, 13.68], [-0.0, 2.6, 15.07], [-9.14, 5.2, 16.21], [-6.52, 5.2, 16.31], [-7.81, 7.9, 16.22], [-0.01, 2.64, 17.76], [-7.77, 6.46, 18.49], [-7.64, 9.1, 18.94], [-0.07, 0.12, 18.81], [-0.01, 7.78, 7.34], [2.6, 6.53, 8.56], [2.61, 9.06, 8.55], [0.01, 5.18, 8.37], [0.0, 7.79, 9.76], [1.3, 5.2, 11.04], [-6.5, 10.4, 11.04], [2.6, 7.8, 11.1], [0.0, 7.8, 12.37], [2.6, 6.5, 13.68], [2.6, 9.11, 13.68], [0.0, 5.2, 13.68], [-0.01, 7.8, 15.01], [1.3, 5.22, 16.31], [-6.53, 10.43, 16.21], [2.57, 7.82, 16.23], [0.02, 7.8, 17.67], [2.54, 6.51, 18.76], [2.61, 9.12, 18.75], [0.0, 5.14, 18.86], [-0.01, 12.99, 7.34], [-2.6, 1.33, 8.56], [-2.6, 3.86, 8.55], [0.01, 10.39, 8.37], [0.0, 12.99, 9.76], [1.3, 10.4, 11.04], [3.9, 10.4, 11.04], [-2.6, 2.59, 11.1], [-5.2, 2.6, 12.37], [-2.6, 1.3, 13.68], [-2.6, 3.9, 13.68], [0.0, 10.41, 13.68], [-5.2, 2.63, 15.03], [1.29, 10.4, 16.26], [3.87, 10.4, 16.27], [-2.6, 2.52, 16.23], [-5.29, 2.72, 17.71], [2.35, 11.73, 18.96], [-2.68, 3.95, 18.5], [-0.1, 10.48, 18.71], [-6.55, 9.1, 30.71], [1.26, 5.2, 31.06], [1.26, 5.19, 27.82], [-6.55, 9.1, 27.78], [-6.61, 9.14, 24.76], [1.19, 5.24, 24.74], [1.0, 5.28, 21.62], [-6.82, 9.22, 21.73], [-3.95, 14.3, 30.71], [3.86, 10.4, 31.06], [3.86, 10.4, 27.82], [-3.95, 14.3, 27.78], [-3.88, 14.25, 24.76], [3.93, 10.36, 24.73], [4.13, 10.32, 21.58], [-3.61, 14.16, 21.74], [-5.25, 5.19, 30.71], [-7.85, 6.5, 31.06], [-7.85, 6.49, 27.82], [-5.25, 5.19, 27.78], [-5.25, 5.19, 24.87], [-7.85, 6.49, 24.68], [-7.86, 6.48, 21.39], [-5.25, 5.18, 22.02], [-1.34, 6.5, 30.71], [-3.95, 7.8, 31.06], [-3.95, 7.79, 27.82], [-1.35, 6.5, 27.78], [-1.41, 6.54, 24.77], [-4.01, 7.84, 24.64], [-4.32, 7.85, 21.21], [-1.68, 6.65, 21.76], [-2.65, 10.4, 30.71], [-5.25, 11.7, 31.06], [-5.25, 11.7, 27.82], [-2.65, 10.4, 27.78], [-2.65, 10.4, 24.69], [-5.25, 11.69, 24.58], [-5.22, 11.77, 21.19], [-2.64, 10.39, 21.39], [1.26, 11.7, 30.71], [-1.34, 13.0, 31.06], [-1.34, 13.0, 27.82], [1.26, 11.7, 27.78], [1.32, 11.66, 24.76], [-1.27, 12.96, 24.65], [-0.97, 12.93, 21.16], [1.54, 11.58, 21.74], [-0.04, 2.59, 30.71], [-2.64, 3.89, 31.06], [-2.65, 3.89, 27.82], [-0.04, 2.59, 27.78], [-0.04, 2.59, 24.86], [-2.65, 3.9, 24.69], [-2.62, 3.92, 21.43], [-0.04, 2.6, 21.96], [2.56, 7.8, 30.71], [-0.04, 9.1, 31.06], [-0.04, 9.09, 27.82], [2.56, 7.8, 27.78], [2.56, 7.8, 24.73], [-0.05, 9.11, 24.59], [-0.04, 9.03, 21.2], [2.57, 7.8, 21.34]], "relaxed_positions_A": [[-5.21, 7.78, 7.34], [-2.6, 6.53, 8.56], [-2.6, 9.06, 8.55], [-5.2, 5.18, 8.37], [-5.2, 7.79, 9.76], [-3.9, 5.2, 11.04], [-1.3, 5.2, 11.04], [-2.6, 7.8, 11.1], [-5.2, 7.8, 12.37], [-2.6, 6.5, 13.68], [-2.6, 9.11, 13.68], [-5.2, 5.2, 13.68], [-5.15, 7.79, 14.97], [-3.9, 5.25, 16.33], [-1.3, 5.18, 16.22], [-2.54, 7.78, 16.27], [-5.1, 7.73, 17.66], [-2.36, 6.57, 18.96], [-2.62, 9.09, 18.73], [-5.21, 5.2, 19.01], [-5.21, 12.99, 7.34], [-2.6, 11.73, 8.56], [-2.6, 14.27, 8.55], [-5.2, 10.39, 8.37], [-5.2, 12.99, 9.76], [-3.9, 10.4, 11.04], [-1.3, 10.4, 11.04], [-2.6, 13.0, 11.1], [-5.2, 13.01, 12.37], [-2.6, 11.71, 13.68], [-7.8, 3.9, 13.68], [-5.2, 10.41, 13.68], [-5.22, 13.01, 14.99], [-3.89, 10.4, 16.23], [-1.32, 10.42, 16.22], [-2.67, 13.04, 16.27], [-5.27, 12.99, 17.66], [-2.61, 11.72, 18.73], [-2.87, 14.25, 18.95], [-5.18, 10.32, 18.74], [-0.01, 2.58, 7.34], [-7.8, 6.53, 8.56], [-7.8, 9.06, 8.55], [-5.2, 15.59, 8.37], [0.0, 2.59, 9.76], [-9.1, 5.2, 11.04], [-6.5, 5.2, 11.04], [-7.8, 7.8, 11.1], [0.0, 2.6, 12.37], [-7.8, 6.5, 13.68], [-7.8, 9.11, 13.68], [0.0, 0.0, 13.68], [-0.0, 2.6, 15.0], [-9.12, 5.22, 16.22], [-6.52, 5.16, 16.33], [-7.77, 7.9, 16.2], [0.0, 2.6, 17.69], [-7.76, 6.46, 18.48], [-7.63, 9.03, 18.98], [-0.06, 0.09, 18.81], [-0.01, 7.78, 7.34], [2.6, 6.53, 8.56], [2.61, 9.06, 8.55], [0.01, 5.18, 8.37], [0.0, 7.79, 9.76], [1.3, 5.2, 11.04], [-6.5, 10.4, 11.04], [2.6, 7.8, 11.1], [0.0, 7.8, 12.37], [2.6, 6.5, 13.68], [2.6, 9.11, 13.68], [0.0, 5.2, 13.68], [0.01, 7.81, 14.99], [1.32, 5.22, 16.29], [-6.51, 10.42, 16.26], [2.6, 7.8, 16.23], [0.06, 7.82, 17.66], [2.57, 6.48, 18.78], [2.61, 9.14, 18.77], [0.03, 5.12, 18.81], [-0.01, 12.99, 7.34], [-2.6, 1.33, 8.56], [-2.6, 3.86, 8.55], [0.01, 10.39, 8.37], [0.0, 12.99, 9.76], [1.3, 10.4, 11.04], [3.9, 10.4, 11.04], [-2.6, 2.59, 11.1], [-5.2, 2.6, 12.37], [-2.6, 1.3, 13.68], [-2.6, 3.9, 13.68], [0.0, 10.41, 13.68], [-5.26, 2.62, 14.97], [1.29, 10.39, 16.27], [3.87, 10.39, 16.28], [-2.64, 2.51, 16.2], [-5.31, 2.68, 17.66], [2.4, 11.79, 18.98], [-2.65, 3.94, 18.48], [-0.06, 10.5, 18.74], [-6.53, 9.1, 30.52], [1.27, 5.2, 30.88], [1.27, 5.2, 27.64], [-6.53, 9.1, 27.59], [-6.61, 9.15, 24.63], [1.2, 5.24, 24.63], [0.99, 5.28, 21.59], [-6.8, 9.23, 21.66], [-3.93, 14.31, 30.52], [3.88, 10.4, 30.88], [3.87, 10.4, 27.64], [-3.93, 14.31, 27.59], [-3.86, 14.27, 24.65], [3.95, 10.36, 24.63], [4.16, 10.32, 21.59], [-3.61, 14.17, 21.7], [-5.23, 5.2, 30.52], [-7.83, 6.5, 30.88], [-7.83, 6.5, 27.64], [-5.23, 5.2, 27.59], [-5.23, 5.2, 24.76], [-7.83, 6.5, 24.59], [-7.86, 6.48, 21.48], [-5.23, 5.2, 21.94], [-1.33, 6.5, 30.52], [-3.93, 7.8, 30.88], [-3.93, 7.8, 27.64], [-1.33, 6.5, 27.59], [-1.4, 6.54, 24.65], [-4.01, 7.84, 24.55], [-4.31, 7.86, 21.18], [-1.65, 6.64, 21.7], [-2.63, 10.4, 30.52], [-5.23, 11.71, 30.88], [-5.23, 11.7, 27.64], [-2.63, 10.4, 27.59], [-2.63, 10.4, 24.59], [-5.23, 11.7, 24.48], [-5.2, 11.79, 21.21], [-2.62, 10.4, 21.46], [1.27, 11.7, 30.52], [-1.33, 13.01, 30.88], [-1.33, 13.0, 27.64], [1.27, 11.7, 27.59], [1.35, 11.66, 24.63], [-1.25, 12.96, 24.55], [-0.95, 12.94, 21.19], [1.55, 11.58, 21.66], [-0.03, 2.6, 30.52], [-2.63, 3.9, 30.88], [-2.63, 3.9, 27.64], [-0.03, 2.6, 27.59], [-0.03, 2.6, 24.72], [-2.63, 3.89, 24.59], [-2.61, 3.92, 21.48], [-0.03, 2.6, 21.87], [2.57, 7.8, 30.52], [-0.03, 9.1, 30.88], [-0.03, 9.1, 27.64], [2.57, 7.8, 27.59], [2.57, 7.8, 24.57], [-0.03, 9.1, 24.48], [-0.04, 9.01, 21.21], [2.58, 7.8, 21.38]], "largest_force_eV_per_A": 0.075}, "run_times": ["structure search with the learned potential PET-MAD and D3 (164 atoms): 238 s on 16 vCPUs (AMD EPYC).", "r²SCAN+rVV10 relaxation of a slab in our DFT code, 5 runs (64 to 164 atoms): 98 to 1,736 s each on 16 vCPUs (AMD EPYC, Intel Xeon).", "r²SCAN+rVV10 single point of a slab in our DFT code, 2 runs (164 atoms): 432 to 447 s each on 60 vCPUs (AMD EPYC, Intel Xeon).", "r²SCAN+rVV10 single point of a slab in our DFT code, 3 runs (64 to 100 atoms): 72 to 329 s each on 16 vCPUs (AMD EPYC, Intel Xeon)."]}